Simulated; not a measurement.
{"formula": "Zr3N4", "space_group": "I-43d", "property": "relaxed structure and ground state", "method": {"name": "r²SCAN+D3", "program": "dft", "in_general": "The crystal is relaxed with density functional theory in a plane-wave PAW code, using r²SCAN+D3, with spin. That is r²SCAN, a meta-GGA functional, with the D3(BJ) correction for dispersion forces. DFT starts from a learned potential's guess (PET-MAD or PET-OMat) where that lies near the starting structure, and from the starting structure too where the guess goes far. A few collinear magnetic orders are tried wherever a moment survives, and the relaxation keeps the starting symmetry unless such an order lowers it. All this is at 0 K, for perfectly ordered crystals, without zero-point energy, spin–orbit coupling or a Hubbard U. D3 adds an attraction between pairs of atoms, whose strength goes by their elements and their numbers of neighbours. It is used with Becke–Johnson damping and without its three-body term. D4 has one, but its pair terms differ too, since they depend on charges and have other fitted numbers. In the binding between layers, chains or molecules, that difference outweighed the triples in about half of 38 crystals that we compared. For some elements the pairs' strength can change abruptly with the number of neighbours, which put steps of up to 75 meV per atom in the energies of their measured crystals as we scaled the cells. Such steps turned up with Cr, Mn, Fe, Co, Ni, Ge, Mo, Tc, Ru, Pd, In, Sn, W, Re, Tl and Pb, though seldom with some of them."}, "values": {"volume_Å3_per_atom": 10.96, "density_g_per_cm3": 7.14, "formation_energy_eV_per_atom": -1.823, "band_gap_eV": 1.01, "least_direct_gap_eV": 1.01, "magnetic_order": "none"}, "structure": {"cell": {"a": 6.745}, "sites": [["Zr", "12a", 0.375, 0, 0.25], ["N", "16c", 0.0666, 0.0666, 0.0666]], "relaxed_in": "r²SCAN+D3", "starting_structure": "a measured one from the Crystallography Open Database", "before_relaxation": {"space_group": "I-43d", "cell": {"a": 6.74}, "sites": [["Zr", "12a", 0.375, 0, 0.25], ["N", "16c", 0.063, 0.063, 0.063]]}}, "measured": ["Measured at an unlisted temperature: a = 6.740 Å (Zerr et al., Nature Materials, 2003; COD 1533301). That crystal was made under high pressure. The relaxed volume is 0.2% larger. In the measured cell, the relaxed fractional coordinates put every atom within 0.05 Å of its measured place."], "notes_on_the_results": {"notes": ["Relaxed Zr₃N₄: space group I-43d, 14 atoms in the primitive cell, 10.96 Å³ per atom, 7.14 g/cm³", "Neighbours: Zr has 8 N (4 at 2.22 and 4 at 2.46 Å) and 12 Zr (8 at 3.15 and 4 at 3.77 Å). N has 6 Zr (3 at 2.22 and 3 at 2.46 Å).", "Formation energy: −1.823 eV per atom, from ω-Zr (space group P6/mmm; r²SCAN+D3 puts this form 16 meV per atom lower than hcp Zr) and N₂ molecules.", "Magnetism: no moments survive from a start with parallel spins.", "Band gap (r²SCAN+D3): 1.01 eV, direct, at Γ."]}, "run_times": {"this_calculation": ["r²SCAN+D3 single point, 2 runs (14 atoms): 6 s (4×4×4 k-mesh, spin-polarised) and 6 s (7×7×7 k-mesh) on 4 vCPUs (AMD EPYC).", "r²SCAN+D3 relaxation (14 atoms, 4×4×4 k-mesh, 5 steps): 7 s on 4 vCPUs (AMD EPYC).", "r²SCAN+D3 single point with band energies, 2 runs (14 atoms, 4×4×4 k-mesh): 5 s (bands at 2 k-points) and 8 s (bands at 32 k-points) on 4 vCPUs (AMD EPYC).", "s-dftd3, D3 dispersion energies at several volumes (14 atoms): 2 s on 4 vCPUs (AMD EPYC).", "Together these used 2.3 vCPU-minutes."]}}